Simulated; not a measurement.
{"material": "amorphous SiO₂/largely crystalline HfO₂ with an oxide layer of 75% Be and 25% Ti", "family": "dipole layers between amorphous silica and largely crystalline hafnia", "design": {"dopant": "Ti", "codopant": "Be", "share": 75}, "added_cations_1e14_per_cm2": {"Be": 5.44, "Ti": 1.81}, "method": "Learned potentials made this structure. NEP89 quenched the two films, and PET-MAD relaxed them, and then, with every mass set to 25 u, melted the middle of the stack at 5000 K, held it at 3200 K for 4.5 ps, cooled it to 1400 K in 9 ps and then to 100 K, and relaxed it. r²SCAN at 500 eV (PAW, Γ point, dipole correction) then relaxed it for up to 12 steps, towards 0.12 eV/Å. Atoms tagged 0 stayed where the potentials put them, and those tagged 2 moved as one body. The undoped stacks' and crystalline oxides' values were calculated beforehand in the DFT code, with the same PAW files. A threshold shift is the vacuum step of a blank, which is the same stack with a layer of HfO₂, less this stack's.", "check_against_measurements": "This method missed its check: for six elements, differences between mean shifts were 0.32 V off, where 0.25 was allowed and predicting no change gives 0.44. That supports a large change's direction, and not its size. The other quantities are unchecked. No measured shift was compared for Be. Measured with Ti alone, in other stacks: about +0.25 V for 1 nm of its oxide (Maeng et al., Applied Physics Letters 96, 082905, 2010).", "limits": "There is no silicon channel, gate metal or fixed charge, and the layer was put at the interface by hand. The potentials have no explicit long-range electrostatics. PET-MAD's energies favour large dipoles more than r²SCAN's do, so it probably exaggerates differences between layers. The slab's free faces can set its gap. The melt's height is fixed by an assumed volume for each oxide, which the added thickness mostly repeats.", "note": "This is one small glass. Its step scatters from glass to glass by 0.6 to 1.2 V, depending on the layer, so only the mean of many is a prediction. A state's shares are as the DFT code divides it among the atoms, and another division would give other shares.", "zero_of_the_shifts": "The blank only adds HfO₂ to HfO₂, which should shift nothing, yet its vacuum step lies 0.26 ± 0.05 V from that of the stack with no layer, for an unknown cause. So the zero of these shifts is unsure by about that much, and those from the blank were mostly more negative than the measured ones.", "threshold_shift_of_all_cells_V": {"mean": 0.125, "standard_error": 0.074, "cells": 128, "mean_from_the_stack_with_no_layer": 0.389}, "r2SCAN": {"vacuum_step_hafnia_less_silica_eV": -0.471, "slab_gap_eV": 2.814, "highest_filled_state_shares": {"O": 0.95, "Si": 0.01, "Hf": 0.04, "Ti": 0.0, "Be": 0.0}, "lowest_empty_state_shares": {"O": 0.19, "Si": 0.01, "Hf": 0.02, "Ti": 0.78, "Be": 0.0}, "threshold_shift_V": -1.147, "largest_force_left_eV_per_angstrom": 0.07, "dopants": {"Be": {"effective_coordination_number": 3.14, "oxygen_bond_angstrom": 1.582, "share_of_its_oxygens_on_Si": 0.53, "share_of_its_oxygens_on_Hf": 0.53}, "Ti": {"effective_coordination_number": 4.21, "oxygen_bond_angstrom": 1.868, "share_of_its_oxygens_on_Si": 0.4, "share_of_its_oxygens_on_Hf": 0.6}}, "Si_O_Si_bridges": 38, "oxygens_on_one_Si": 20, "O_O_bonds": 0}, "structure_from_the_learned_potentials": {"cell_angstrom": [10.5, 10.5, 28.0], "elements": "O O O O O O Si Si O Si Si O Si Si O O O Si O O O O O Si O Si O O O O O O Si O O Si Si Si O Si O O O O Si O O O Si O O Si Si Si O Si O O O Si O Si O O O Si O O O Si O O O Hf O Hf O O Hf O O O O O Hf Hf O O O O O O Hf O Hf O O O O Hf O O O O O O Hf Hf Hf Hf O O Hf O O O Hf Hf O O O Hf O O O Hf Hf Hf O Hf O O O Hf Hf O O Hf O O O O O Hf O O Ti O Be O O O Be O Be Be O Be O Be O Ti", "tags": "010010110101110000001111100001100101110110010101000011100010001111111111211221122212122212112112111122211112121122222122212122222121121112112111111111111111111111", "positions_angstrom": [[6.141, 8.973, 7.41], [7.728, 5.558, 12.989], [9.391, 1.949, 9.17], [10.166, 5.298, 6.364], [0.846, 7.745, 9.992], [6.963, 2.756, 8.522], [8.277, 3.305, 9.365], [0.721, 0.332, 14.458], [1.742, 6.793, 5.592], [4.601, 8.914, 10.607], [8.683, 5.002, 6.97], [6.155, 1.729, 11.503], [6.863, 5.911, 14.325], [7.23, 8.28, 16.386], [5.403, 3.307, 6.564], [3.148, 7.397, 7.768], [1.824, 9.548, 8.093], [3.17, 6.574, 6.364], [3.683, 3.306, 8.542], [4.172, 9.455, 9.159], [6.042, 9.531, 11.045], [7.266, 0.03, 13.223], [0.526, 7.562, 12.682], [5.411, 5.869, 10.009], [4.688, 7.279, 10.448], [0.199, 6.823, 6.114], [8.494, 9.266, 6.686], [4.538, 7.1, 5.635], [6.724, 8.22, 5.114], [3.943, 1.376, 10.266], [1.632, 5.608, 11.352], [7.877, 6.436, 6.748], [0.592, 8.653, 8.68], [1.564, 1.755, 8.819], [10.077, 9.801, 9.163], [9.008, 0.363, 9.644], [2.891, 2.293, 9.502], [6.799, 0.303, 11.69], [7.638, 0.006, 8.924], [0.462, 6.834, 11.286], [4.107, 0.941, 13.302], [3.407, 5.007, 6.615], [8.854, 4.558, 8.543], [3.533, 9.35, 11.747], [5.357, 8.448, 6.053], [6.947, 6.07, 10.474], [4.016, 9.436, 6.395], [3.119, 7.17, 13.222], [8.147, 7.855, 5.904], [7.968, 3.675, 6.284], [6.979, 1.038, 6.576], [7.304, 10.127, 7.397], [3.462, 9.928, 13.263], [8.101, 5.39, 11.403], [5.371, 3.761, 13.239], [4.506, 4.257, 7.531], [0.11, 7.644, 7.516], [5.345, 5.358, 8.444], [10.295, 3.819, 15.951], [3.329, 9.028, 7.843], [9.567, 7.525, 5.136], [6.842, 2.643, 6.912], [8.078, 3.805, 10.885], [8.469, 0.334, 11.194], [6.74, 4.505, 15.266], [5.528, 3.397, 14.809], [4.65, 4.78, 10.957], [2.887, 3.859, 13.22], [9.499, 6.123, 11.077], [1.121, 4.034, 11.313], [0.264, 3.792, 10.001], [10.187, 0.433, 13.234], [0.013, 3.554, 22.884], [5.188, 1.056, 18.621], [3.517, 7.338, 15.736], [0.011, 10.245, 21.358], [5.262, 9.126, 21.071], [7.068, 0.531, 19.161], [5.419, 6.786, 18.832], [5.261, 6.404, 20.872], [5.262, 3.875, 21.062], [7.01, 3.555, 22.881], [3.442, 2.322, 18.559], [8.761, 9.13, 21.066], [3.82, 4.044, 17.594], [7.011, 4.993, 21.352], [0.014, 6.361, 22.824], [0.009, 1.111, 22.835], [5.734, 2.8, 17.81], [1.761, 9.125, 21.067], [0.042, 7.711, 18.993], [2.007, 10.161, 17.266], [1.761, 7.652, 22.455], [2.026, 9.884, 13.973], [1.745, 6.452, 18.72], [8.762, 3.88, 21.069], [6.181, 1.935, 15.046], [7.078, 7.723, 19.277], [8.637, 8.275, 17.237], [0.126, 9.168, 17.432], [5.269, 1.154, 20.874], [8.762, 6.407, 20.869], [3.508, 8.801, 22.886], [3.549, 7.703, 18.658], [1.474, 7.658, 16.975], [2.202, 5.225, 17.097], [3.907, 5.424, 12.717], [1.762, 2.406, 22.46], [8.762, 6.778, 18.835], [5.261, 7.654, 22.458], [8.529, 2.789, 18.301], [4.171, 3.626, 15.627], [0.014, 4.991, 21.352], [3.512, 6.358, 22.828], [1.766, 6.402, 20.869], [0.01, 8.802, 22.882], [3.511, 10.239, 21.357], [3.564, 8.844, 17.038], [7.011, 6.361, 22.826], [7.012, 8.803, 22.884], [8.763, 1.159, 20.874], [1.844, 1.023, 18.761], [1.763, 3.873, 21.066], [5.77, 8.109, 17.121], [3.513, 3.552, 22.883], [3.512, 4.991, 21.353], [8.761, 7.657, 22.454], [5.263, 2.407, 22.456], [3.514, 1.11, 22.827], [7.113, 4.219, 17.544], [1.758, 1.152, 20.877], [7.012, 5.175, 19.283], [7.163, 9.746, 15.682], [7.012, 10.245, 21.359], [1.132, 3.767, 14.458], [0.077, 10.44, 19.077], [4.821, 0.112, 16.694], [8.762, 2.407, 22.461], [3.51, 5.216, 19.283], [0.104, 5.129, 19.144], [7.016, 1.112, 22.835], [1.465, 5.86, 14.667], [5.353, 6.382, 13.888], [4.313, 2.409, 11.976], [5.38, 5.377, 17.383], [1.331, 1.8, 14.777], [10.112, 3.798, 17.725], [7.421, 7.103, 15.247], [8.267, 1.513, 19.294], [2.46, 3.101, 10.942], [8.736, 5.39, 17.355], [4.596, 9.191, 14.249], [0.38, 2.546, 9.203], [3.627, 10.37, 19.248], [2.142, 6.451, 15.977], [1.59, 6.983, 13.596], [10.448, 10.071, 15.668], [8.81, 0.197, 12.893], [0.294, 3.725, 12.668], [4.202, 7.547, 14.364], [0.827, 2.587, 18.154], [5.793, 0.158, 15.038]]}, "structure_after_r2SCAN": {"cell_angstrom": [10.5, 10.5, 28.0], "elements": "O O O O O O Si Si O Si Si O Si Si O O O Si O O O O O Si O Si O O O O O O Si O O Si Si Si O Si O O O O Si O O O Si O O Si Si Si O Si O O O Si O Si O O O Si O O O Si O O O Hf O Hf O O Hf O O O O O Hf Hf O O O O O O Hf O Hf O O O O Hf O O O O O O Hf Hf Hf Hf O O Hf O O O Hf Hf O O O Hf O O O Hf Hf Hf O Hf O O O Hf Hf O O Hf O O O O O Hf O O Ti O Be O O O Be O Be Be O Be O Be O Ti", "tags": "010010110101110000001111100001100101110110010101000011100010001111111111211221122212122212112112111122211112121122222122212122222121121112112111111111111111111111", "positions_angstrom": [[6.141, 8.973, 7.41], [8.077, 5.514, 12.94], [9.391, 1.949, 9.17], [10.166, 5.298, 6.364], [0.918, 7.811, 10.013], [6.963, 2.756, 8.522], [8.294, 3.29, 9.353], [1.019, 0.054, 14.384], [1.742, 6.793, 5.592], [4.735, 8.881, 10.545], [8.683, 5.002, 6.97], [6.402, 1.64, 11.463], [7.347, 5.78, 14.352], [7.89, 8.112, 16.37], [5.403, 3.307, 6.564], [3.148, 7.397, 7.768], [1.824, 9.548, 8.093], [3.17, 6.574, 6.364], [3.683, 3.306, 8.542], [4.172, 9.455, 9.159], [6.204, 9.457, 10.973], [7.489, -0.194, 13.162], [0.925, 7.369, 12.713], [5.49, 5.835, 10.043], [4.845, 7.289, 10.3], [0.199, 6.823, 6.114], [8.494, 9.266, 6.686], [4.538, 7.1, 5.635], [6.724, 8.22, 5.114], [4.127, 1.366, 10.196], [1.779, 5.575, 11.123], [7.877, 6.436, 6.748], [0.592, 8.653, 8.68], [1.637, 1.652, 8.879], [10.077, 9.801, 9.163], [9.025, 0.362, 9.611], [2.981, 2.233, 9.506], [6.968, 0.192, 11.662], [7.638, 0.006, 8.924], [0.661, 6.792, 11.26], [4.326, 0.907, 13.199], [3.407, 5.007, 6.615], [8.854, 4.558, 8.543], [3.732, 9.321, 11.724], [5.357, 8.448, 6.053], [7.062, 6.01, 10.455], [4.016, 9.436, 6.395], [3.675, 7.153, 13.125], [8.147, 7.855, 5.904], [7.968, 3.675, 6.284], [6.979, 1.038, 6.576], [7.304, 10.127, 7.397], [3.797, 9.876, 13.241], [8.28, 5.38, 11.341], [5.808, 3.634, 13.191], [4.506, 4.257, 7.531], [0.11, 7.644, 7.516], [5.345, 5.358, 8.444], [10.976, 3.736, 15.948], [3.329, 9.028, 7.843], [9.567, 7.525, 5.136], [6.842, 2.643, 6.912], [8.213, 3.782, 10.879], [8.632, 0.25, 11.182], [7.333, 4.305, 15.179], [6.117, 3.208, 14.719], [4.777, 4.824, 11.123], [3.301, 3.516, 13.218], [9.658, 6.161, 11.024], [1.283, 4.028, 11.183], [0.366, 3.736, 9.928], [10.41, -0.022, 13.222], [0.76, 3.314, 22.837], [5.927, 0.865, 18.59], [4.109, 7.306, 15.689], [0.758, 10.004, 21.311], [6.009, 8.886, 21.024], [7.81, 0.325, 19.098], [6.1, 6.561, 18.8], [6.008, 6.164, 20.825], [6.009, 3.634, 21.015], [7.756, 3.315, 22.834], [4.177, 2.11, 18.562], [9.508, 8.89, 21.018], [4.529, 3.836, 17.56], [7.758, 4.753, 21.305], [0.761, 6.12, 22.776], [0.756, 0.871, 22.788], [6.44, 2.573, 17.684], [2.507, 8.884, 21.02], [0.733, 7.494, 18.999], [2.666, 9.934, 17.209], [2.508, 7.412, 22.408], [2.385, 9.686, 13.975], [2.439, 6.246, 18.659], [9.509, 3.639, 21.022], [6.744, 1.735, 14.913], [7.764, 7.492, 19.255], [9.29, 8.08, 17.22], [0.791, 8.938, 17.416], [6.016, 0.913, 20.827], [9.508, 6.167, 20.822], [4.255, 8.56, 22.839], [4.211, 7.476, 18.618], [2.013, 7.365, 16.898], [2.963, 5.068, 17.023], [4.268, 5.241, 13.087], [2.508, 2.165, 22.413], [9.445, 6.57, 18.803], [6.008, 7.414, 22.411], [9.265, 2.57, 18.276], [4.785, 3.481, 15.566], [0.76, 4.751, 21.305], [4.259, 6.118, 22.78], [2.513, 6.162, 20.822], [0.757, 8.562, 22.835], [4.258, 9.999, 21.31], [4.286, 8.721, 17.074], [7.758, 6.121, 22.779], [7.759, 8.563, 22.837], [9.509, 0.919, 20.827], [2.572, 0.804, 18.716], [2.51, 3.632, 21.018], [6.44, 7.945, 17.128], [4.26, 3.312, 22.836], [4.259, 4.75, 21.306], [9.508, 7.417, 22.407], [6.01, 2.167, 22.409], [4.261, 0.87, 22.78], [7.826, 4.004, 17.495], [2.504, 0.912, 20.83], [7.72, 4.936, 19.238], [7.795, 9.54, 15.59], [7.759, 10.005, 21.312], [1.558, 3.53, 14.306], [0.806, 10.235, 19.058], [5.504, -0.068, 16.672], [9.509, 2.166, 22.414], [4.247, 4.995, 19.234], [0.848, 4.875, 19.098], [7.763, 0.872, 22.788], [2.354, 5.627, 14.456], [5.824, 6.27, 14.022], [4.549, 2.375, 11.905], [6.097, 5.172, 17.334], [1.536, 1.583, 14.524], [10.835, 3.582, 17.72], [8.034, 6.903, 15.263], [9.027, 1.275, 19.249], [2.598, 3.057, 10.918], [9.423, 5.19, 17.323], [5.039, 9.187, 14.155], [0.442, 2.464, 9.192], [4.368, 10.126, 19.158], [2.834, 6.287, 15.918], [2.149, 6.905, 13.479], [10.914, 9.906, 15.731], [9.034, -0.057, 12.811], [0.582, 3.744, 12.614], [4.728, 7.546, 14.292], [1.588, 2.358, 18.029], [6.392, -0.049, 14.98]]}, "run_times": ["melt and quench of 2 cells with the learned potential PET-MAD, 64 runs (162 atoms): 3,351 to 7,059 s each on 4 vCPUs (AMD EPYC).", "r²SCAN relaxation, 128 runs (162 atoms): 124 to 1,234 s each on 16 vCPUs (AMD EPYC, Intel Xeon).", "HSE06 single point, 4 runs (162 atoms): 381 to 1,154 s each on 16 vCPUs (AMD EPYC, Intel Xeon)."]}